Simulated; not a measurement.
{"formula": "TmCoC", "space_group": "P4_2/mmc", "property": "plasma frequency and Fermi velocity", "method": {"name": "r²SCAN", "program": "Our DFT code and BoltzTraP2 26.3.1", "known_error": "In our tests on 28 metals, its plasma frequencies missed the measured ones by 13% in the median and were mostly too high, most of all in the magnets Fe and FeSn, at 1.7 and 2.6 times the measured."}, "notes": ["BoltzTraP2 interpolated the bands from 1183 irreducible k-points. The sums over the Fermi surface are at 300 K, without spin–orbit coupling. The plasma frequency is Drude's, unscreened. All electrons are taken to have one mean free path λ, which isn't calculated. Correlations that make electrons heavier are left out.", "These are the figures of the magnetic order that is given, and can change much with that order.", "The remaining notes are on the crystal's structure and ground state.", "Tm is calculated as trivalent, with its 4f electrons held in the core, so their moment and levels are left out. Its PAW file is pslibrary's, regenerated with an added f projector that was set by agreement with VASP.", "r²SCAN can give a metal moments that are too large, or that the real one lacks, and can choose the wrong order."], "caution": "Some of these results are doubtful; see the notes after them.", "structure": {"cell": {"a": 3.605, "c": 6.714}, "sites": [["Tm", "2e", 0, 0, 0.25], ["Co", "2b", 0.5, 0.5, 0], ["C", "2c", 0, 0.5, 0]], "relaxed_in": "r²SCAN", "starting_structure": "a calculated one from the Materials Project"}, "values": {"plasma_frequency_eV": 1.07, "rms_fermi_velocity_1e5_m_per_s": 1.56, "resistivity_times_mean_free_path_1e-16_ohm_m2": 68.9, "lowest_plasma_frequency_eV": 1.02, "highest_plasma_frequency_eV": 1.1, "resistivity_times_mean_free_path_along_best_axis_1e-16_ohm_m2": 68.7, "resistivity_times_mean_free_path_along_worst_axis_1e-16_ohm_m2": 69.2}, "ground_state": {"method": "r²SCAN", "program": "our DFT code", "energy_above_hull_meV_per_atom": 0, "magnetic_order_without_4f_moments": "antiferromagnetic"}, "notes_on_the_results": {"notes": ["The plasma frequency is 1.10 eV in the ab plane and 1.02 along c, with a root mean square of 1.07. On their own k-mesh, these sums have 0.27 states per eV and atom at the Fermi level.", "The resistivity times λ is 68.7 × 10⁻¹⁶ Ω m² in the ab plane and 69.2 along c, with a harmonic mean of 68.9.", "In this method it has few carriers, whose number rests on a slight overlap of the bands, so these figures are only rough."]}, "run_times": {"this_property": ["Our DFT code, r²SCAN single point with band energies, 13 runs (24 atoms, 245 k-points, spin-polarised): from 28 s (bands at 30 k-points) to 1.8 min (bands at 320 k-points) on 16 vCPUs (AMD EPYC), summing to 17 min.", "BoltzTraP2, band interpolation and Boltzmann transport, 5 runs (24 atoms, 16 bands): from 8 s (30 irreducible k-points) to 26 s (1,183 irreducible k-points) on 4 vCPUs (AMD EPYC), summing to 62 s.", "Together these used 4.6 vCPU-hours."]}}